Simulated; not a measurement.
{"formula": "GdMgNi4", "space_group": "F-43m", "property": "magnetic ground state among collinear orders", "method": {"name": "r²SCAN", "program": "dft", "known_error": "On compounds whose moments are Gd's in our tests, it told rightly whether a magnet has a net moment or is an antiferromagnet in 74 of 88, and gave a net moment to 14 of the 68 antiferromagnets. Its competing phases and elements may have used one too. Put on one zero, their energies agreed within 0.13 meV per atom in nine of ten, but about one magnetic run in fifty ended in another state."}, "notes": ["The moments are spins alone, and a site's is that within a sphere whose radius is about 0.4 of its atom's shortest bond.", "The polarisation is averaged over about 0.1 eV.", "In our tests r²SCAN made most magnetic metals' net moments too large, a few by over half. A weak moment can be several times too large, and even a large one may not be real."], "caution": "Some of these results are doubtful; see the notes after them.", "structure": {"cell": {"a": 6.965}, "sites": [["Gd", "4a", 0, 0, 0], ["Mg", "4c", 0.25, 0.25, 0.25], ["Ni", "16e", 0.6235, 0.6235, 0.6235]], "relaxed_in": "r²SCAN", "starting_structure": "a calculated one from the Materials Project"}, "values": {"magnetic_order": "ferrimagnetic", "kind_of_order_is_decided_in_this_method": true, "net_moment_μB_per_formula_unit": 6.35, "magnetisation_T": 0.88, "site_moments_μB": {"Gd": 7.1, "Ni": -0.28}, "spin_polarisation_at_fermi_level_percent": 53, "list_of_orders": [{"order": "parallel spins on Gd with Ni opposed", "energy_meV_per_magnetic_atom": 0}, {"order": "spins opposed in 1/6 of the Ni–Ni pairs at 4.27 Å, 1/4 of the Gd–Gd pairs at 4.92 Å, half at 6.96 Å and 6/7 of the Gd–Ni pairs at 2.89 Å (0.2 μB on only 7/8 of the Ni)", "energy_meV_per_magnetic_atom": 24}, {"order": "spins opposed in half of the Gd–Gd pairs at 4.92 Å and all at 6.96 Å (0.1 μB on Ni)", "energy_meV_per_magnetic_atom": 40}]}, "ground_state": {"method": "r²SCAN", "program": "dft", "energy_above_hull_meV_per_atom": 0}, "notes_on_the_results": {"notes": ["By their coarse meshes of k-points, the list's energies can be several meV off.", "This is the lowest state found from five collinear starts. The list's distances and energies, per Gd, are from rougher runs with fewer k-points, on the structure relaxed from parallel spins. With the full k-points, and relaxed only where that promised a gain, the best other state whose large spins aren't parallel lies 20 meV per Gd higher. The list leaves out further states, from +44 up."]}}